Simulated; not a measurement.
{"series": "the passivants of one O vacancy (at O79, a vacancy of O) in a stack of amorphous Al₂O₃ on amorphous InGa₃Zn₂O₈, by the passivant", "what_changes": "the passivant", "about": "These values are gathered from the members' own records, and the series may have further members that aren't given here. A pair of members is compared in the methods that have both. The methods disagree on it if two put it in opposite orders, each by more than any stated margin, and it's otherwise too close to tell if one is within that margin. Signs are counted likewise. A percentage is null where the mean size is within the margin. Agreement between methods doesn't show that they're right.", "quantities": [{"quantity": "the binding energy against the free atoms or radicals, in eV, with the Fermi level at mid-gap in amorphous InGa₃Zn₂O₈", "methods_and_checks": ["Plane-wave PAW DFT, with waves that fade out about a cutoff of 510 eV and end at 561, the one k-point (¼, ¼, ¼) and 0.01 eV of Gaussian smearing. The meta-GGA r²SCAN and the screened hybrid HSE06 each relaxed all the atoms, at a fixed lattice. The learned potential PET-MAD proposed the forms. Each defect is in its lowest held charge, and a group such as OH is whole unless a note says otherwise. A layer's band edges are calculated apart, in the same functional on a k-mesh, and lined up by the potential at its inner atoms. They are the bulk material's, and lack a thin layer's confinement, though a monolayer's are those of the lone sheet. A crystal's have r²SCAN's shift from spin–orbit coupling, which nothing else has, and a glass's lie in the tails of its bands. Against 10 measured activation energies of H₂'s reaction with dangling bonds and of the H's loss, with zero-point terms, HSE06 was 0.35 eV off on average (16% of their size). That missed our marks, but beat predicting no change between like cases. The others' mean misses were: HISS 0.36 eV (17%), r²SCAN 0.39 eV (18%). At the Si and Ge of a channel, its barriers counted from H₂ in the gas were on average 0.33 eV too low (21%), and its energies to free an H atom 0.48 eV too high (18%). Some of the measured barriers count from H₂ dissolved in the oxide, which could move that first error by 0.1 eV (6%) either way. Those are all in Si, SiGe, SiC or SiO₂, and no other material's, passivant's or step's energy was checked. r²SCAN's anharmonic X–H stretches were on average 2.6% from 12 measured ones, some of them on free surfaces. That failed our check, as it did no better between like cases than predicting no change. Against 10 measured levels of dangling bonds at Si and SiC under SiO₂, HSE06 was 0.58 eV off on average (28% of the gap). That failed our check, as it did no better between like cases than predicting no change. On Si its +1/0 levels were on average 0.31 eV too low (28%), and its 0/−1 levels 0.13 eV too high (12%). On SiC those of a C adatom over a second-layer C, which may not be the measured centre, were 2.01 eV too high (62%). Against 46 measured levels of main-group defects in bulk crystals, placed in the middle of such stacks' channels, HSE06 gave a value for 43, and was 0.13 eV off on average (7% of the gap). That missed our marks, but beat predicting no change between like cases. Against 24 measured levels of transition metals placed likewise, HSE06 was 0.18 eV off on average (13% of the gap). That passed our check. Against 9 measured levels in insulators, which are less surely assigned, HSE06 gave a value for 7, and was 0.54 eV off on average (8% of the insulator's calculated gap), mostly too low. That missed our marks, but beat predicting no change between like cases. Against 36 measured valence offsets at insulators, HSE06 was 0.73 eV off on average (36% of their size), mostly too low. That missed our marks, but beat predicting no change between like cases. HSE06's isotropic hyperfine couplings were a median of 22% from 9 measured ones. That missed our marks, but beat predicting no change between like cases."], "members": [{"member": "2 H", "note": "At mid-gap HSE06 has the charge +2 when bare, and +4 with the passivant. In HSE06's charge +4 the passivant has left the vacancy's neighbours, and bonds only to O217 and O212. That charge's energies and levels are those of the open vacancy with the passivant beside it. In HSE06's charge +3 the passivant has left the vacancy's neighbours, and bonds only to O196 and O71. That charge's energies and levels are those of the open vacancy with the passivant beside it. Bare: In charge +1 the atoms ended in different forms in HSE06 and r²SCAN, so part of their difference is one of structure. With the passivant: In charge +3 the atoms ended in different forms in HSE06 and r²SCAN, so part of their difference is one of structure.", "HSE06": 7.1, "HISS": 7.36, "r²SCAN": 6.51}, {"member": "H", "note": "At mid-gap HSE06 has the charge +2 when bare, and +3 with the passivant. In HSE06's charge +3 the passivant has left the vacancy's neighbours, and bonds only to O212. That charge's energies and levels are those of the open vacancy with the passivant beside it. In HSE06's charge +2 the passivant has left the vacancy's neighbours, and bonds only to O212. That charge's energies and levels are those of the open vacancy with the passivant beside it. Bare: In charge +1 the atoms ended in different forms in HSE06 and r²SCAN, so part of their difference is one of structure.", "HSE06": 4.02, "HISS": 4.34, "r²SCAN": 3.36}, {"member": "N", "note": "At mid-gap HSE06 has the charge +2 when bare, and +3 with the passivant. In HSE06's charge +5 the passivated vacancy has moved or spread, by the test that the bare one has. Such a charge's energies and levels include that rearrangement. Bare: In charge +1 the atoms ended in different forms in HSE06 and r²SCAN, so part of their difference is one of structure. With the passivant: In r²SCAN the search found a lower electronic state for charge +3, whose energy is given without a relaxation of its own. With the passivant: In HSE06 these atoms have left their sites in the clean stack, by up to 1.9 Å: in charge +5, N271, O217, O219 and O236; in charge +4, N271 and O219; in charge +3, O219 and O236; in charge +2, O236. The energies and levels of such a charge include that rearrangement. With the passivant: In charge +5 the atoms ended in different forms in HSE06 and r²SCAN, so part of their difference is one of structure. With the passivant: In HSE06's charge +5 the stack has rebonded well beyond the defect, and an atom over 5 Å away has moved by over 1 Å. Its energy and levels include that rearrangement. ", "HSE06": 2.67, "HISS": 2.81, "r²SCAN": 2.63}], "agreement": {"margin": 0.05, "all methods": {"on_each_member's_sign": {"agree": 3, "disagree": 0}, "on_each_pair's_order": {"agree": 3, "disagree": 0}}, "HISS against HSE06": {"on_each_member's_sign": {"agree": 3, "disagree": 0}, "on_each_pair's_order": {"agree": 3, "disagree": 0}, "mean_difference": 0.24, "mean_absolute_difference_as_percent_of_the_mean_size": 5.2, "mean_absolute_difference_in_changes_between_members_as_percent_of_their_mean_size": 4.1}, "r²SCAN against HSE06": {"on_each_member's_sign": {"agree": 3, "disagree": 0}, "on_each_pair's_order": {"agree": 3, "disagree": 0}, "mean_difference": -0.43, "mean_absolute_difference_as_percent_of_the_mean_size": 9.4, "mean_absolute_difference_in_changes_between_members_as_percent_of_their_mean_size": 14.0}}}, {"quantity": "the energy that passivation takes up, in eV, with atoms exchanged with their elements and the Fermi level at mid-gap in amorphous InGa₃Zn₂O₈", "methods_and_checks": ["Plane-wave PAW DFT, with waves that fade out about a cutoff of 510 eV and end at 561, the one k-point (¼, ¼, ¼) and 0.01 eV of Gaussian smearing. The meta-GGA r²SCAN and the screened hybrid HSE06 each relaxed all the atoms, at a fixed lattice. The learned potential PET-MAD proposed the forms. Each defect is in its lowest held charge, and a group such as OH is whole unless a note says otherwise. A layer's band edges are calculated apart, in the same functional on a k-mesh, and lined up by the potential at its inner atoms. They are the bulk material's, and lack a thin layer's confinement, though a monolayer's are those of the lone sheet. A crystal's have r²SCAN's shift from spin–orbit coupling, which nothing else has, and a glass's lie in the tails of its bands. Against 10 measured activation energies of H₂'s reaction with dangling bonds and of the H's loss, with zero-point terms, HSE06 was 0.35 eV off on average (16% of their size). That missed our marks, but beat predicting no change between like cases. The others' mean misses were: HISS 0.36 eV (17%), r²SCAN 0.39 eV (18%). At the Si and Ge of a channel, its barriers counted from H₂ in the gas were on average 0.33 eV too low (21%), and its energies to free an H atom 0.48 eV too high (18%). Some of the measured barriers count from H₂ dissolved in the oxide, which could move that first error by 0.1 eV (6%) either way. Those are all in Si, SiGe, SiC or SiO₂, and no other material's, passivant's or step's energy was checked. r²SCAN's anharmonic X–H stretches were on average 2.6% from 12 measured ones, some of them on free surfaces. That failed our check, as it did no better between like cases than predicting no change. Against 10 measured levels of dangling bonds at Si and SiC under SiO₂, HSE06 was 0.58 eV off on average (28% of the gap). That failed our check, as it did no better between like cases than predicting no change. On Si its +1/0 levels were on average 0.31 eV too low (28%), and its 0/−1 levels 0.13 eV too high (12%). On SiC those of a C adatom over a second-layer C, which may not be the measured centre, were 2.01 eV too high (62%). Against 46 measured levels of main-group defects in bulk crystals, placed in the middle of such stacks' channels, HSE06 gave a value for 43, and was 0.13 eV off on average (7% of the gap). That missed our marks, but beat predicting no change between like cases. Against 24 measured levels of transition metals placed likewise, HSE06 was 0.18 eV off on average (13% of the gap). That passed our check. Against 9 measured levels in insulators, which are less surely assigned, HSE06 gave a value for 7, and was 0.54 eV off on average (8% of the insulator's calculated gap), mostly too low. That missed our marks, but beat predicting no change between like cases. Against 36 measured valence offsets at insulators, HSE06 was 0.73 eV off on average (36% of their size), mostly too low. That missed our marks, but beat predicting no change between like cases. HSE06's isotropic hyperfine couplings were a median of 22% from 9 measured ones. That missed our marks, but beat predicting no change between like cases."], "members": [{"member": "2 H", "note": "At mid-gap HSE06 has the charge +2 when bare, and +4 with the passivant. In HSE06's charge +4 the passivant has left the vacancy's neighbours, and bonds only to O217 and O212. That charge's energies and levels are those of the open vacancy with the passivant beside it. In HSE06's charge +3 the passivant has left the vacancy's neighbours, and bonds only to O196 and O71. That charge's energies and levels are those of the open vacancy with the passivant beside it. Bare: In charge +1 the atoms ended in different forms in HSE06 and r²SCAN, so part of their difference is one of structure. With the passivant: In charge +3 the atoms ended in different forms in HSE06 and r²SCAN, so part of their difference is one of structure.", "HSE06": -2.57, "HISS": -2.84, "r²SCAN": -1.84}, {"member": "H", "note": "At mid-gap HSE06 has the charge +2 when bare, and +3 with the passivant. In HSE06's charge +3 the passivant has left the vacancy's neighbours, and bonds only to O212. That charge's energies and levels are those of the open vacancy with the passivant beside it. In HSE06's charge +2 the passivant has left the vacancy's neighbours, and bonds only to O212. That charge's energies and levels are those of the open vacancy with the passivant beside it. Bare: In charge +1 the atoms ended in different forms in HSE06 and r²SCAN, so part of their difference is one of structure.", "HSE06": -1.75, "HISS": -2.08}, {"member": "N", "note": "At mid-gap HSE06 has the charge +2 when bare, and +3 with the passivant. In HSE06's charge +5 the passivated vacancy has moved or spread, by the test that the bare one has. Such a charge's energies and levels include that rearrangement. Bare: In charge +1 the atoms ended in different forms in HSE06 and r²SCAN, so part of their difference is one of structure. With the passivant: In r²SCAN the search found a lower electronic state for charge +3, whose energy is given without a relaxation of its own. With the passivant: In HSE06 these atoms have left their sites in the clean stack, by up to 1.9 Å: in charge +5, N271, O217, O219 and O236; in charge +4, N271 and O219; in charge +3, O219 and O236; in charge +2, O236. The energies and levels of such a charge include that rearrangement. With the passivant: In charge +5 the atoms ended in different forms in HSE06 and r²SCAN, so part of their difference is one of structure. With the passivant: In HSE06's charge +5 the stack has rebonded well beyond the defect, and an atom over 5 Å away has moved by over 1 Å. Its energy and levels include that rearrangement. ", "HSE06": 2.23, "HISS": 1.88, "r²SCAN": 2.15}]}, {"quantity": "the level +4/+3 with the passivant, in eV over the valence edge of amorphous InGa₃Zn₂O₈", "methods_and_checks": ["Plane-wave PAW DFT, with waves that fade out about a cutoff of 510 eV and end at 561, the one k-point (¼, ¼, ¼) and 0.01 eV of Gaussian smearing. The meta-GGA r²SCAN and the screened hybrid HSE06 each relaxed all the atoms, at a fixed lattice. The learned potential PET-MAD proposed the forms. Each defect is in its lowest held charge, and a group such as OH is whole unless a note says otherwise. A layer's band edges are calculated apart, in the same functional on a k-mesh, and lined up by the potential at its inner atoms. They are the bulk material's, and lack a thin layer's confinement, though a monolayer's are those of the lone sheet. A crystal's have r²SCAN's shift from spin–orbit coupling, which nothing else has, and a glass's lie in the tails of its bands. Against 10 measured activation energies of H₂'s reaction with dangling bonds and of the H's loss, with zero-point terms, HSE06 was 0.35 eV off on average (16% of their size). That missed our marks, but beat predicting no change between like cases. The others' mean misses were: HISS 0.36 eV (17%), r²SCAN 0.39 eV (18%). At the Si and Ge of a channel, its barriers counted from H₂ in the gas were on average 0.33 eV too low (21%), and its energies to free an H atom 0.48 eV too high (18%). Some of the measured barriers count from H₂ dissolved in the oxide, which could move that first error by 0.1 eV (6%) either way. Those are all in Si, SiGe, SiC or SiO₂, and no other material's, passivant's or step's energy was checked. r²SCAN's anharmonic X–H stretches were on average 2.6% from 12 measured ones, some of them on free surfaces. That failed our check, as it did no better between like cases than predicting no change. Against 10 measured levels of dangling bonds at Si and SiC under SiO₂, HSE06 was 0.58 eV off on average (28% of the gap). That failed our check, as it did no better between like cases than predicting no change. On Si its +1/0 levels were on average 0.31 eV too low (28%), and its 0/−1 levels 0.13 eV too high (12%). On SiC those of a C adatom over a second-layer C, which may not be the measured centre, were 2.01 eV too high (62%). Against 46 measured levels of main-group defects in bulk crystals, placed in the middle of such stacks' channels, HSE06 gave a value for 43, and was 0.13 eV off on average (7% of the gap). That missed our marks, but beat predicting no change between like cases. Against 24 measured levels of transition metals placed likewise, HSE06 was 0.18 eV off on average (13% of the gap). That passed our check. Against 9 measured levels in insulators, which are less surely assigned, HSE06 gave a value for 7, and was 0.54 eV off on average (8% of the insulator's calculated gap), mostly too low. That missed our marks, but beat predicting no change between like cases. Against 36 measured valence offsets at insulators, HSE06 was 0.73 eV off on average (36% of their size), mostly too low. That missed our marks, but beat predicting no change between like cases. HSE06's isotropic hyperfine couplings were a median of 22% from 9 measured ones. That missed our marks, but beat predicting no change between like cases."], "members": [{"member": "2 H", "note": "In HSE06 these two charges are never the lowest together. In HSE06's charge +4 the passivant has left the vacancy's neighbours, and bonds only to O217 and O212. That charge's energies and levels are those of the open vacancy with the passivant beside it. In HSE06's charge +3 the passivant has left the vacancy's neighbours, and bonds only to O196 and O71. That charge's energies and levels are those of the open vacancy with the passivant beside it. Bare: In charge +1 the atoms ended in different forms in HSE06 and r²SCAN, so part of their difference is one of structure. With the passivant: In charge +3 the atoms ended in different forms in HSE06 and r²SCAN, so part of their difference is one of structure.", "HSE06": 4.06, "HISS": 4.6, "TASK": 3.34, "r²SCAN": 3.06}, {"member": "N", "note": "In HSE06 these two charges are never the lowest together. In HSE06's charge +5 the passivated vacancy has moved or spread, by the test that the bare one has. Such a charge's energies and levels include that rearrangement. Bare: In charge +1 the atoms ended in different forms in HSE06 and r²SCAN, so part of their difference is one of structure. With the passivant: In r²SCAN the search found a lower electronic state for charge +3, whose energy is given without a relaxation of its own. With the passivant: In HSE06 these atoms have left their sites in the clean stack, by up to 1.9 Å: in charge +5, N271, O217, O219 and O236; in charge +4, N271 and O219; in charge +3, O219 and O236; in charge +2, O236. The energies and levels of such a charge include that rearrangement. With the passivant: In charge +5 the atoms ended in different forms in HSE06 and r²SCAN, so part of their difference is one of structure. With the passivant: In HSE06's charge +5 the stack has rebonded well beyond the defect, and an atom over 5 Å away has moved by over 1 Å. Its energy and levels include that rearrangement. ", "HSE06": 0.82, "HISS": 1.18, "TASK": -0.23, "r²SCAN": 0.0}], "agreement": {"margin": 0.05, "HISS against HSE06": {"on_each_member's_sign": {"agree": 2, "disagree": 0}, "on_each_pair's_order": {"agree": 1, "disagree": 0}, "mean_difference": 0.45, "mean_absolute_difference_as_percent_of_the_mean_size": 18.4, "mean_absolute_difference_in_changes_between_members_as_percent_of_their_mean_size": 5.6}, "TASK against HSE06": {"on_each_member's_sign": {"agree": 1, "disagree": 1}, "on_each_pair's_order": {"agree": 1, "disagree": 0}, "mean_difference": -0.885, "mean_absolute_difference_as_percent_of_the_mean_size": 36.3, "mean_absolute_difference_in_changes_between_members_as_percent_of_their_mean_size": 10.2}, "r²SCAN against HSE06": {"on_each_member's_sign": {"agree": 1, "disagree": 0, "too_close_to_tell": 1}, "on_each_pair's_order": {"agree": 1, "disagree": 0}, "mean_difference": -0.91, "mean_absolute_difference_as_percent_of_the_mean_size": 37.3, "mean_absolute_difference_in_changes_between_members_as_percent_of_their_mean_size": 5.6}}}, {"quantity": "the level +3/+2 with the passivant, in eV over the valence edge of amorphous InGa₃Zn₂O₈", "methods_and_checks": ["Plane-wave PAW DFT, with waves that fade out about a cutoff of 510 eV and end at 561, the one k-point (¼, ¼, ¼) and 0.01 eV of Gaussian smearing. The meta-GGA r²SCAN and the screened hybrid HSE06 each relaxed all the atoms, at a fixed lattice. The learned potential PET-MAD proposed the forms. Each defect is in its lowest held charge, and a group such as OH is whole unless a note says otherwise. A layer's band edges are calculated apart, in the same functional on a k-mesh, and lined up by the potential at its inner atoms. They are the bulk material's, and lack a thin layer's confinement, though a monolayer's are those of the lone sheet. A crystal's have r²SCAN's shift from spin–orbit coupling, which nothing else has, and a glass's lie in the tails of its bands. Against 10 measured activation energies of H₂'s reaction with dangling bonds and of the H's loss, with zero-point terms, HSE06 was 0.35 eV off on average (16% of their size). That missed our marks, but beat predicting no change between like cases. The others' mean misses were: HISS 0.36 eV (17%), r²SCAN 0.39 eV (18%). At the Si and Ge of a channel, its barriers counted from H₂ in the gas were on average 0.33 eV too low (21%), and its energies to free an H atom 0.48 eV too high (18%). Some of the measured barriers count from H₂ dissolved in the oxide, which could move that first error by 0.1 eV (6%) either way. Those are all in Si, SiGe, SiC or SiO₂, and no other material's, passivant's or step's energy was checked. r²SCAN's anharmonic X–H stretches were on average 2.6% from 12 measured ones, some of them on free surfaces. That failed our check, as it did no better between like cases than predicting no change. Against 10 measured levels of dangling bonds at Si and SiC under SiO₂, HSE06 was 0.58 eV off on average (28% of the gap). That failed our check, as it did no better between like cases than predicting no change. On Si its +1/0 levels were on average 0.31 eV too low (28%), and its 0/−1 levels 0.13 eV too high (12%). On SiC those of a C adatom over a second-layer C, which may not be the measured centre, were 2.01 eV too high (62%). Against 46 measured levels of main-group defects in bulk crystals, placed in the middle of such stacks' channels, HSE06 gave a value for 43, and was 0.13 eV off on average (7% of the gap). That missed our marks, but beat predicting no change between like cases. Against 24 measured levels of transition metals placed likewise, HSE06 was 0.18 eV off on average (13% of the gap). That passed our check. Against 9 measured levels in insulators, which are less surely assigned, HSE06 gave a value for 7, and was 0.54 eV off on average (8% of the insulator's calculated gap), mostly too low. That missed our marks, but beat predicting no change between like cases. Against 36 measured valence offsets at insulators, HSE06 was 0.73 eV off on average (36% of their size), mostly too low. That missed our marks, but beat predicting no change between like cases. HSE06's isotropic hyperfine couplings were a median of 22% from 9 measured ones. That missed our marks, but beat predicting no change between like cases."], "members": [{"member": "2 H", "note": "In HSE06 these two charges are never the lowest together. In HSE06's charge +4 the passivant has left the vacancy's neighbours, and bonds only to O217 and O212. That charge's energies and levels are those of the open vacancy with the passivant beside it. In HSE06's charge +3 the passivant has left the vacancy's neighbours, and bonds only to O196 and O71. That charge's energies and levels are those of the open vacancy with the passivant beside it. Bare: In charge +1 the atoms ended in different forms in HSE06 and r²SCAN, so part of their difference is one of structure. With the passivant: In charge +3 the atoms ended in different forms in HSE06 and r²SCAN, so part of their difference is one of structure.", "HSE06": 0.01, "HISS": 0.54, "TASK": -1.17, "r²SCAN": -0.87}, {"member": "H", "note": "In HSE06 these two charges are never the lowest together. In HSE06's charge +3 the passivant has left the vacancy's neighbours, and bonds only to O212. That charge's energies and levels are those of the open vacancy with the passivant beside it. In HSE06's charge +2 the passivant has left the vacancy's neighbours, and bonds only to O212. That charge's energies and levels are those of the open vacancy with the passivant beside it. Bare: In charge +1 the atoms ended in different forms in HSE06 and r²SCAN, so part of their difference is one of structure.", "HSE06": 3.71, "HISS": 4.48, "TASK": 2.78, "r²SCAN": 2.37}, {"member": "N", "note": "In HSE06 these two charges are never the lowest together. In HSE06's charge +5 the passivated vacancy has moved or spread, by the test that the bare one has. Such a charge's energies and levels include that rearrangement. Bare: In charge +1 the atoms ended in different forms in HSE06 and r²SCAN, so part of their difference is one of structure. With the passivant: In r²SCAN the search found a lower electronic state for charge +3, whose energy is given without a relaxation of its own. With the passivant: In HSE06 these atoms have left their sites in the clean stack, by up to 1.9 Å: in charge +5, N271, O217, O219 and O236; in charge +4, N271 and O219; in charge +3, O219 and O236; in charge +2, O236. The energies and levels of such a charge include that rearrangement. With the passivant: In charge +5 the atoms ended in different forms in HSE06 and r²SCAN, so part of their difference is one of structure. With the passivant: In HSE06's charge +5 the stack has rebonded well beyond the defect, and an atom over 5 Å away has moved by over 1 Å. Its energy and levels include that rearrangement. ", "HSE06": 1.86, "HISS": 2.52, "TASK": 0.99, "r²SCAN": 0.72}], "agreement": {"margin": 0.05, "HISS against HSE06": {"on_each_member's_sign": {"agree": 2, "disagree": 0, "too_close_to_tell": 1}, "on_each_pair's_order": {"agree": 3, "disagree": 0}, "mean_difference": 0.653, "mean_absolute_difference_as_percent_of_the_mean_size": 35.1, "mean_absolute_difference_in_changes_between_members_as_percent_of_their_mean_size": 6.5}, "TASK against HSE06": {"on_each_member's_sign": {"agree": 2, "disagree": 0, "too_close_to_tell": 1}, "on_each_pair's_order": {"agree": 3, "disagree": 0}, "mean_difference": -0.993, "mean_absolute_difference_as_percent_of_the_mean_size": 53.4, "mean_absolute_difference_in_changes_between_members_as_percent_of_their_mean_size": 8.4}, "r²SCAN against HSE06": {"on_each_member's_sign": {"agree": 2, "disagree": 0, "too_close_to_tell": 1}, "on_each_pair's_order": {"agree": 3, "disagree": 0}, "mean_difference": -1.12, "mean_absolute_difference_as_percent_of_the_mean_size": 60.2, "mean_absolute_difference_in_changes_between_members_as_percent_of_their_mean_size": 12.4}}}, {"quantity": "the level +2/+1 with the passivant, in eV over the valence edge of amorphous InGa₃Zn₂O₈", "methods_and_checks": ["Plane-wave PAW DFT, with waves that fade out about a cutoff of 510 eV and end at 561, the one k-point (¼, ¼, ¼) and 0.01 eV of Gaussian smearing. The meta-GGA r²SCAN and the screened hybrid HSE06 each relaxed all the atoms, at a fixed lattice. The learned potential PET-MAD proposed the forms. Each defect is in its lowest held charge, and a group such as OH is whole unless a note says otherwise. A layer's band edges are calculated apart, in the same functional on a k-mesh, and lined up by the potential at its inner atoms. They are the bulk material's, and lack a thin layer's confinement, though a monolayer's are those of the lone sheet. A crystal's have r²SCAN's shift from spin–orbit coupling, which nothing else has, and a glass's lie in the tails of its bands. Against 10 measured activation energies of H₂'s reaction with dangling bonds and of the H's loss, with zero-point terms, HSE06 was 0.35 eV off on average (16% of their size). That missed our marks, but beat predicting no change between like cases. The others' mean misses were: HISS 0.36 eV (17%), r²SCAN 0.39 eV (18%). At the Si and Ge of a channel, its barriers counted from H₂ in the gas were on average 0.33 eV too low (21%), and its energies to free an H atom 0.48 eV too high (18%). Some of the measured barriers count from H₂ dissolved in the oxide, which could move that first error by 0.1 eV (6%) either way. Those are all in Si, SiGe, SiC or SiO₂, and no other material's, passivant's or step's energy was checked. r²SCAN's anharmonic X–H stretches were on average 2.6% from 12 measured ones, some of them on free surfaces. That failed our check, as it did no better between like cases than predicting no change. Against 10 measured levels of dangling bonds at Si and SiC under SiO₂, HSE06 was 0.58 eV off on average (28% of the gap). That failed our check, as it did no better between like cases than predicting no change. On Si its +1/0 levels were on average 0.31 eV too low (28%), and its 0/−1 levels 0.13 eV too high (12%). On SiC those of a C adatom over a second-layer C, which may not be the measured centre, were 2.01 eV too high (62%). Against 46 measured levels of main-group defects in bulk crystals, placed in the middle of such stacks' channels, HSE06 gave a value for 43, and was 0.13 eV off on average (7% of the gap). That missed our marks, but beat predicting no change between like cases. Against 24 measured levels of transition metals placed likewise, HSE06 was 0.18 eV off on average (13% of the gap). That passed our check. Against 9 measured levels in insulators, which are less surely assigned, HSE06 gave a value for 7, and was 0.54 eV off on average (8% of the insulator's calculated gap), mostly too low. That missed our marks, but beat predicting no change between like cases. Against 36 measured valence offsets at insulators, HSE06 was 0.73 eV off on average (36% of their size), mostly too low. That missed our marks, but beat predicting no change between like cases. HSE06's isotropic hyperfine couplings were a median of 22% from 9 measured ones. That missed our marks, but beat predicting no change between like cases."], "members": [{"member": "2 H", "note": "In HSE06 these two charges are never the lowest together. In HSE06's charge +4 the passivant has left the vacancy's neighbours, and bonds only to O217 and O212. That charge's energies and levels are those of the open vacancy with the passivant beside it. In HSE06's charge +3 the passivant has left the vacancy's neighbours, and bonds only to O196 and O71. That charge's energies and levels are those of the open vacancy with the passivant beside it. Bare: In charge +1 the atoms ended in different forms in HSE06 and r²SCAN, so part of their difference is one of structure. With the passivant: In charge +3 the atoms ended in different forms in HSE06 and r²SCAN, so part of their difference is one of structure.", "HSE06": 5.82, "HISS": 6.53, "TASK": 5.0, "r²SCAN": 4.7}, {"member": "H", "note": "In HSE06 these two charges are never the lowest together. In HSE06's charge +3 the passivant has left the vacancy's neighbours, and bonds only to O212. That charge's energies and levels are those of the open vacancy with the passivant beside it. In HSE06's charge +2 the passivant has left the vacancy's neighbours, and bonds only to O212. That charge's energies and levels are those of the open vacancy with the passivant beside it. Bare: In charge +1 the atoms ended in different forms in HSE06 and r²SCAN, so part of their difference is one of structure.", "HSE06": 1.42, "HISS": 1.99, "TASK": 0.18, "r²SCAN": 0.49}, {"member": "N", "note": "In HSE06 these two charges are never the lowest together. In HSE06's charge +5 the passivated vacancy has moved or spread, by the test that the bare one has. Such a charge's energies and levels include that rearrangement. Bare: In charge +1 the atoms ended in different forms in HSE06 and r²SCAN, so part of their difference is one of structure. With the passivant: In r²SCAN the search found a lower electronic state for charge +3, whose energy is given without a relaxation of its own. With the passivant: In HSE06 these atoms have left their sites in the clean stack, by up to 1.9 Å: in charge +5, N271, O217, O219 and O236; in charge +4, N271 and O219; in charge +3, O219 and O236; in charge +2, O236. The energies and levels of such a charge include that rearrangement. With the passivant: In charge +5 the atoms ended in different forms in HSE06 and r²SCAN, so part of their difference is one of structure. With the passivant: In HSE06's charge +5 the stack has rebonded well beyond the defect, and an atom over 5 Å away has moved by over 1 Å. Its energy and levels include that rearrangement. ", "HSE06": 1.54, "HISS": 2.2, "TASK": 0.57, "r²SCAN": 0.63}], "agreement": {"margin": 0.05, "HISS against HSE06": {"on_each_member's_sign": {"agree": 3, "disagree": 0}, "on_each_pair's_order": {"agree": 3, "disagree": 0}, "mean_difference": 0.647, "mean_absolute_difference_as_percent_of_the_mean_size": 22.1, "mean_absolute_difference_in_changes_between_members_as_percent_of_their_mean_size": 3.2}, "TASK against HSE06": {"on_each_member's_sign": {"agree": 3, "disagree": 0}, "on_each_pair's_order": {"agree": 3, "disagree": 0}, "mean_difference": -1.01, "mean_absolute_difference_as_percent_of_the_mean_size": 34.5, "mean_absolute_difference_in_changes_between_members_as_percent_of_their_mean_size": 9.5}, "r²SCAN against HSE06": {"on_each_member's_sign": {"agree": 3, "disagree": 0}, "on_each_pair's_order": {"agree": 3, "disagree": 0}, "mean_difference": -0.987, "mean_absolute_difference_as_percent_of_the_mean_size": 33.7, "mean_absolute_difference_in_changes_between_members_as_percent_of_their_mean_size": 4.8}}}, {"quantity": "the level +1/0 with the passivant, in eV over the valence edge of amorphous InGa₃Zn₂O₈", "methods_and_checks": ["Plane-wave PAW DFT, with waves that fade out about a cutoff of 510 eV and end at 561, the one k-point (¼, ¼, ¼) and 0.01 eV of Gaussian smearing. The meta-GGA r²SCAN and the screened hybrid HSE06 each relaxed all the atoms, at a fixed lattice. The learned potential PET-MAD proposed the forms. Each defect is in its lowest held charge, and a group such as OH is whole unless a note says otherwise. A layer's band edges are calculated apart, in the same functional on a k-mesh, and lined up by the potential at its inner atoms. They are the bulk material's, and lack a thin layer's confinement, though a monolayer's are those of the lone sheet. A crystal's have r²SCAN's shift from spin–orbit coupling, which nothing else has, and a glass's lie in the tails of its bands. Against 10 measured activation energies of H₂'s reaction with dangling bonds and of the H's loss, with zero-point terms, HSE06 was 0.35 eV off on average (16% of their size). That missed our marks, but beat predicting no change between like cases. The others' mean misses were: HISS 0.36 eV (17%), r²SCAN 0.39 eV (18%). At the Si and Ge of a channel, its barriers counted from H₂ in the gas were on average 0.33 eV too low (21%), and its energies to free an H atom 0.48 eV too high (18%). Some of the measured barriers count from H₂ dissolved in the oxide, which could move that first error by 0.1 eV (6%) either way. Those are all in Si, SiGe, SiC or SiO₂, and no other material's, passivant's or step's energy was checked. r²SCAN's anharmonic X–H stretches were on average 2.6% from 12 measured ones, some of them on free surfaces. That failed our check, as it did no better between like cases than predicting no change. Against 10 measured levels of dangling bonds at Si and SiC under SiO₂, HSE06 was 0.58 eV off on average (28% of the gap). That failed our check, as it did no better between like cases than predicting no change. On Si its +1/0 levels were on average 0.31 eV too low (28%), and its 0/−1 levels 0.13 eV too high (12%). On SiC those of a C adatom over a second-layer C, which may not be the measured centre, were 2.01 eV too high (62%). Against 46 measured levels of main-group defects in bulk crystals, placed in the middle of such stacks' channels, HSE06 gave a value for 43, and was 0.13 eV off on average (7% of the gap). That missed our marks, but beat predicting no change between like cases. Against 24 measured levels of transition metals placed likewise, HSE06 was 0.18 eV off on average (13% of the gap). That passed our check. Against 9 measured levels in insulators, which are less surely assigned, HSE06 gave a value for 7, and was 0.54 eV off on average (8% of the insulator's calculated gap), mostly too low. That missed our marks, but beat predicting no change between like cases. Against 36 measured valence offsets at insulators, HSE06 was 0.73 eV off on average (36% of their size), mostly too low. That missed our marks, but beat predicting no change between like cases. HSE06's isotropic hyperfine couplings were a median of 22% from 9 measured ones. That missed our marks, but beat predicting no change between like cases."], "members": [{"member": "2 H", "note": "In HSE06 these two charges are never the lowest together. In HSE06's charge +4 the passivant has left the vacancy's neighbours, and bonds only to O217 and O212. That charge's energies and levels are those of the open vacancy with the passivant beside it. In HSE06's charge +3 the passivant has left the vacancy's neighbours, and bonds only to O196 and O71. That charge's energies and levels are those of the open vacancy with the passivant beside it. Bare: In charge +1 the atoms ended in different forms in HSE06 and r²SCAN, so part of their difference is one of structure. With the passivant: In charge +3 the atoms ended in different forms in HSE06 and r²SCAN, so part of their difference is one of structure.", "HSE06": 1.99, "HISS": 2.61, "TASK": 0.92, "r²SCAN": 1.18}, {"member": "N", "note": "In HSE06's charge +5 the passivated vacancy has moved or spread, by the test that the bare one has. Such a charge's energies and levels include that rearrangement. Bare: In charge +1 the atoms ended in different forms in HSE06 and r²SCAN, so part of their difference is one of structure. With the passivant: In r²SCAN the search found a lower electronic state for charge +3, whose energy is given without a relaxation of its own. With the passivant: In HSE06 these atoms have left their sites in the clean stack, by up to 1.9 Å: in charge +5, N271, O217, O219 and O236; in charge +4, N271 and O219; in charge +3, O219 and O236; in charge +2, O236. The energies and levels of such a charge include that rearrangement. With the passivant: In charge +5 the atoms ended in different forms in HSE06 and r²SCAN, so part of their difference is one of structure. With the passivant: In HSE06's charge +5 the stack has rebonded well beyond the defect, and an atom over 5 Å away has moved by over 1 Å. Its energy and levels include that rearrangement. ", "HSE06": 1.78, "HISS": 2.3, "TASK": 0.5, "r²SCAN": 0.71}], "agreement": {"margin": 0.05, "HISS against HSE06": {"on_each_member's_sign": {"agree": 2, "disagree": 0}, "on_each_pair's_order": {"agree": 1, "disagree": 0}, "mean_difference": 0.57, "mean_absolute_difference_as_percent_of_the_mean_size": 30.2, "mean_absolute_difference_in_changes_between_members_as_percent_of_their_mean_size": 47.6}, "TASK against HSE06": {"on_each_member's_sign": {"agree": 2, "disagree": 0}, "on_each_pair's_order": {"agree": 1, "disagree": 0}, "mean_difference": -1.17, "mean_absolute_difference_as_percent_of_the_mean_size": 62.3, "mean_absolute_difference_in_changes_between_members_as_percent_of_their_mean_size": 100.0}, "r²SCAN against HSE06": {"on_each_member's_sign": {"agree": 2, "disagree": 0}, "on_each_pair's_order": {"agree": 1, "disagree": 0}, "mean_difference": -0.94, "mean_absolute_difference_as_percent_of_the_mean_size": 49.9, "mean_absolute_difference_in_changes_between_members_as_percent_of_their_mean_size": 123.8}}}, {"quantity": "the level +3/+1 with the passivant, in eV over the valence edge of amorphous InGa₃Zn₂O₈", "methods_and_checks": ["Plane-wave PAW DFT, with waves that fade out about a cutoff of 510 eV and end at 561, the one k-point (¼, ¼, ¼) and 0.01 eV of Gaussian smearing. The meta-GGA r²SCAN and the screened hybrid HSE06 each relaxed all the atoms, at a fixed lattice. The learned potential PET-MAD proposed the forms. Each defect is in its lowest held charge, and a group such as OH is whole unless a note says otherwise. A layer's band edges are calculated apart, in the same functional on a k-mesh, and lined up by the potential at its inner atoms. They are the bulk material's, and lack a thin layer's confinement, though a monolayer's are those of the lone sheet. A crystal's have r²SCAN's shift from spin–orbit coupling, which nothing else has, and a glass's lie in the tails of its bands. Against 10 measured activation energies of H₂'s reaction with dangling bonds and of the H's loss, with zero-point terms, HSE06 was 0.35 eV off on average (16% of their size). That missed our marks, but beat predicting no change between like cases. The others' mean misses were: HISS 0.36 eV (17%), r²SCAN 0.39 eV (18%). At the Si and Ge of a channel, its barriers counted from H₂ in the gas were on average 0.33 eV too low (21%), and its energies to free an H atom 0.48 eV too high (18%). Some of the measured barriers count from H₂ dissolved in the oxide, which could move that first error by 0.1 eV (6%) either way. Those are all in Si, SiGe, SiC or SiO₂, and no other material's, passivant's or step's energy was checked. r²SCAN's anharmonic X–H stretches were on average 2.6% from 12 measured ones, some of them on free surfaces. That failed our check, as it did no better between like cases than predicting no change. Against 10 measured levels of dangling bonds at Si and SiC under SiO₂, HSE06 was 0.58 eV off on average (28% of the gap). That failed our check, as it did no better between like cases than predicting no change. On Si its +1/0 levels were on average 0.31 eV too low (28%), and its 0/−1 levels 0.13 eV too high (12%). On SiC those of a C adatom over a second-layer C, which may not be the measured centre, were 2.01 eV too high (62%). Against 46 measured levels of main-group defects in bulk crystals, placed in the middle of such stacks' channels, HSE06 gave a value for 43, and was 0.13 eV off on average (7% of the gap). That missed our marks, but beat predicting no change between like cases. Against 24 measured levels of transition metals placed likewise, HSE06 was 0.18 eV off on average (13% of the gap). That passed our check. Against 9 measured levels in insulators, which are less surely assigned, HSE06 gave a value for 7, and was 0.54 eV off on average (8% of the insulator's calculated gap), mostly too low. That missed our marks, but beat predicting no change between like cases. Against 36 measured valence offsets at insulators, HSE06 was 0.73 eV off on average (36% of their size), mostly too low. That missed our marks, but beat predicting no change between like cases. HSE06's isotropic hyperfine couplings were a median of 22% from 9 measured ones. That missed our marks, but beat predicting no change between like cases."], "members": [{"member": "H", "note": "In HSE06's charge +3 the passivant has left the vacancy's neighbours, and bonds only to O212. That charge's energies and levels are those of the open vacancy with the passivant beside it. In HSE06's charge +2 the passivant has left the vacancy's neighbours, and bonds only to O212. That charge's energies and levels are those of the open vacancy with the passivant beside it. Bare: In charge +1 the atoms ended in different forms in HSE06 and r²SCAN, so part of their difference is one of structure.", "HSE06": 2.57, "HISS": 3.24, "TASK": 1.48, "r²SCAN": 1.43}, {"member": "N", "note": "In HSE06's charge +5 the passivated vacancy has moved or spread, by the test that the bare one has. Such a charge's energies and levels include that rearrangement. Bare: In charge +1 the atoms ended in different forms in HSE06 and r²SCAN, so part of their difference is one of structure. With the passivant: In r²SCAN the search found a lower electronic state for charge +3, whose energy is given without a relaxation of its own. With the passivant: In HSE06 these atoms have left their sites in the clean stack, by up to 1.9 Å: in charge +5, N271, O217, O219 and O236; in charge +4, N271 and O219; in charge +3, O219 and O236; in charge +2, O236. The energies and levels of such a charge include that rearrangement. With the passivant: In charge +5 the atoms ended in different forms in HSE06 and r²SCAN, so part of their difference is one of structure. With the passivant: In HSE06's charge +5 the stack has rebonded well beyond the defect, and an atom over 5 Å away has moved by over 1 Å. Its energy and levels include that rearrangement. ", "HSE06": 1.7, "HISS": 2.36, "TASK": 0.78, "r²SCAN": 0.67}], "agreement": {"margin": 0.05, "HISS against HSE06": {"on_each_member's_sign": {"agree": 2, "disagree": 0}, "on_each_pair's_order": {"agree": 1, "disagree": 0}, "mean_difference": 0.665, "mean_absolute_difference_as_percent_of_the_mean_size": 31.1, "mean_absolute_difference_in_changes_between_members_as_percent_of_their_mean_size": 1.1}, "TASK against HSE06": {"on_each_member's_sign": {"agree": 2, "disagree": 0}, "on_each_pair's_order": {"agree": 1, "disagree": 0}, "mean_difference": -1.0, "mean_absolute_difference_as_percent_of_the_mean_size": 47.1, "mean_absolute_difference_in_changes_between_members_as_percent_of_their_mean_size": 19.5}, "r²SCAN against HSE06": {"on_each_member's_sign": {"agree": 2, "disagree": 0}, "on_each_pair's_order": {"agree": 1, "disagree": 0}, "mean_difference": -1.08, "mean_absolute_difference_as_percent_of_the_mean_size": 50.8, "mean_absolute_difference_in_changes_between_members_as_percent_of_their_mean_size": 12.6}}}]}